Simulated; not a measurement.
{"formula": "Cs2MgBr3Cl", "space_group": "Immm", "property": "electric field gradients and quadrupole couplings", "method": {"name": "r²SCAN+rVV10", "program": "dft", "known_error": "In our tests on 74 crystals, 83 quadrupole couplings of various elements lay typically 10% from the measured ones, and within 25% four times in five, though small ones can be far off."}, "notes": ["The gradients are for atoms at rest. Vzz is the tensor's principal value of largest size. A coupling is the size of eQVzz/h, for the isotope's tabulated quadrupole moment Q (Stone, IAEA, INDC(NDS)-0833, 2021). A site's number counts its element's sites in the structure's order.", "The remaining notes are on the crystal's structure and ground state.", "The gap of a halide in r²SCAN+rVV10 is typically 25 to 35% too narrow, by our tests."], "caution": "Some of these results are doubtful; see the notes after them.", "structure": {"cell": {"a": 5.085, "b": 5.358, "c": 17.598}, "sites": [["Cs", "4i", 0, 0, 0.357], ["Mg", "2a", 0, 0, 0], ["Br", "2d", 0.5, 0, 0.5], ["Br", "4i", 0, 0, 0.1522], ["Cl", "2b", 0, 0.5, 0.5]], "relaxed_in": "r²SCAN+rVV10", "starting_structure": "a calculated one from the Alexandria database"}, "values": {"sites": {"Cs": {"Vzz_1e21_V_per_m2": 0.46, "asymmetry": 0.41, "isotope": "133Cs", "quadrupole_coupling_size_MHz": 0.038, "highest_NQR_line_MHz": 0.008}, "Mg": {"Vzz_1e21_V_per_m2": -0.47, "asymmetry": 0.86, "isotope": "25Mg", "quadrupole_coupling_size_MHz": 2.28, "highest_NQR_line_MHz": 0.617}, "Br1": {"Vzz_1e21_V_per_m2": 17.7, "asymmetry": 0.03, "isotope": "79Br", "quadrupole_coupling_size_MHz": 132, "highest_NQR_line_MHz": 66.0}, "Br2": {"Vzz_1e21_V_per_m2": 10.6, "asymmetry": 0.1, "isotope": "79Br", "quadrupole_coupling_size_MHz": 79.4, "highest_NQR_line_MHz": 39.8}, "Cl": {"Vzz_1e21_V_per_m2": 8.93, "asymmetry": 0.12, "Vzz_axis": "along a (towards a neighbouring Mg)", "isotope": "35Cl", "quadrupole_coupling_size_MHz": 17.6, "highest_NQR_line_MHz": 8.84}}}, "ground_state": {"method": "r²SCAN+rVV10", "program": "dft", "energy_above_hull_meV_per_atom": 11, "magnetic_order": "none"}, "notes_on_the_results": {"notes": ["By Löwdin's projections, Cl's p orbital along the axis of Vzz holds 1.86 electrons, and the two across it 1.90 each on average. These counts move charge from anions to cations, so they compare only between sites with like neighbours, and to about 0.03 electron. In our tests an imbalance of under 0.2 electron followed the gradient poorly.", "Where the asymmetry is near 1, Vzz's sign and axis say little."]}, "run_times": {"this_property": ["r²SCAN+rVV10 single point with electric field gradients (7 atoms, 200 k-points): 16 s on 4 vCPUs (Intel Xeon).", "r²SCAN+rVV10 single point (7 atoms, 200 k-points): 16 s on 4 vCPUs (Intel Xeon).", "Together these used 2.1 vCPU-minutes."]}}